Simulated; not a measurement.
{"formula": "Sc2MgNi3", "space_group": "P4/mmm", "property": "orbital make-up of the electronic states", "method": {"name": "r²SCAN, with Löwdin's projections of the states", "program": "our DFT code", "known_error": "In our tests on 61 crystals, our DFT code and VASP agreed within 0.05 eV on a centre and 1 point on a share nine times in ten, but another choice of orbitals often changes a share by 10 to 60% of itself, and typically moves a centre by 0.1 eV, or by 0.3 for an early metal's d and 0.7 for a metal's p."}, "notes": ["Our DFT code projects the states on free atoms' orbitals, made orthogonal by Löwdin's method, and our own script averages over energy, so counts and shares are approximate.", "A shell's centre is the mean energy of the middle 80% of its filled states, over all its element's atoms, and its marks are the means around their 10% and 90% points. Its count includes its share of the bonds, so a formally empty shell has one too.", "Energies are from the Fermi level, and states are counted down to −12 eV, or −17 for Sc 3d. A shell may have gaps between its marks, so its centre is a mean and needn't be a level. Weight in a distant band can pull a mark far out, and the centre too.", "Densities of states are of both spins, and are converged to about 5%, except beside narrow peaks and in dips. Those at the Fermi level are averaged over about 0.1 eV, so beside a steep edge they take in its tail.", "The rest of the states lies in shells that aren't named, such as most elements' outer s, or in no orbital, as between the atoms. Most metals' empty p shells aren't projected on, so their neighbours' counts and shares take in part of that weight.", "The d shell of Sc is wide enough to take in part of the neighbours' states, so its weight in the filled states and at the Fermi level can be too high."], "values": {"filled_shells": {"Sc 3d": {"electrons_per_atom": 2.0, "centre_eV": -2.2, "lower_mark_eV": -3.7, "upper_mark_eV": -0.5}, "Ni 3d": {"electrons_per_atom": 8.9, "centre_eV": -1.95, "lower_mark_eV": -2.8, "upper_mark_eV": -1.1}}, "states_at_the_fermi_level_per_eV_per_atom": 0.58, "mean_states_per_eV_per_atom_in_ranges_from_the_fermi_level": {"−1.5 to 0 eV": 0.85, "−0.3 to 0 eV": 0.65, "0 to 0.3 eV": 0.59, "0 to 1.5 eV": 0.72}, "shares_at_the_fermi_level_percent": {"Ni 3d": 40, "Sc 3d": 28, "the rest": 32}, "states_at_the_fermi_level_per_eV_per_atom_of_its_element": {"Sc 3d": 0.5, "Ni 3d": 0.47}}, "structure": {"cell": {"a": 3.125, "c": 9.232}, "sites": [["Sc", "2g", 0, 0, 0.3283], ["Mg", "1a", 0, 0, 0], ["Ni", "1d", 0.5, 0.5, 0.5], ["Ni", "2h", 0.5, 0.5, 0.165]], "relaxed_in": "r²SCAN", "starting_structure": "a calculated one from the Alexandria database"}, "ground_state": {"method": "r²SCAN", "program": "our DFT code", "energy_above_hull_meV_per_atom": 52, "magnetic_order": "none"}, "notes_on_the_results": {"notes": ["Within 1.5 eV of the Fermi level the density of states, per eV and atom and averaged over about 0.1 eV, is highest (3.50) at the lower end of that range. Within 1.5 eV of the Fermi level it is lowest (0.41) at −0.70 eV."]}, "run_times": {"this_property": ["Our DFT code, r²SCAN single point with density of states (6 atoms, 484 k-points, 3,087-point k-mesh for the density of states): 25 s on 4 vCPUs (AMD EPYC)."]}}